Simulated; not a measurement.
{"formula": "SnS2", "space_group": "Fd-3m", "property": "quasiparticle band gap", "method": {"name": "G₀W₀ from r²SCAN, without phonons or spin–orbit coupling, but for the values that name the coupling", "program": "dft", "known_error": "In our tests on 16 semiconductors with heavy atoms, none an oxide, G₀W₀ from r²SCAN missed the measured band gap by 0.2 eV on average without spin–orbit coupling, and by 0.13 with it."}, "notes": ["For the gap with spin–orbit coupling, each band edge is moved as the coupling moves it in r²SCAN.", "The DFT code gives the quasiparticle levels, and our own scripts extrapolate them in plane waves and k-points and interpolate them onto a denser mesh of k-points.", "Coordinates of k are in the reciprocal axes of the conventional cell."], "values": {"band_gap_eV": 2.31, "gap_type": "indirect", "valence_top_at": "near k = (0.61, 0.61, 0.06)", "conduction_bottom_at": "Γ", "least_direct_gap_eV": 2.43, "least_direct_gap_at": "Γ", "numerical_error_eV": 0.06, "quasiparticle_weight_at_valence_top": 0.75, "quasiparticle_weight_at_conduction_bottom": 0.79, "gap_between_the_same_states_in_r²SCAN_eV": 1.55, "gap_between_the_same_states_with_bare_exchange_eV": 7.5, "band_gap_with_spin_orbit_eV": 2.31, "least_direct_gap_with_spin_orbit_eV": 2.42}, "measured": ["Measured on SnS2 (CdI2 type, berndtite, P-3m1): band gap 2.2 eV.", "Measured on SnS2 (berndtite, P-3m1): band gap 2.1 eV.", "Measured on SnS2 (P-3m1): band gap 2.2 eV (298 K, direct).", "Measured on SnS2 (CdI2 type (C6), P-3m1): smallest direct gap 2.88 eV (direct transition, optical absorption).", "Measured on SnS2 (CdI2 type, P-3m1): smallest direct gap 2.88 eV (single crystal, forbidden direct transitions, optical absorption).", "Measured on SnS2 (P-3m1): smallest direct gap 2.88 eV (optical measurement)."], "structure": {"origin_choice": 2, "cell": {"a": 10.44}, "sites": [["Sn", "16c", 0, 0, 0], ["S", "32e", 0.2469, 0.2469, 0.2469]], "relaxed_in": "r²SCAN", "starting_structure": "a calculated one from the Materials Project"}, "ground_state": {"method": "r²SCAN", "program": "dft", "energy_above_hull_meV_per_atom": 0, "band_gap_eV": 1.53, "band_gap_with_spin_orbit_eV": 1.53, "magnetic_order": "none"}, "notes_on_the_results": {"notes": ["On 32 k-points, with the screening and the empty bands cut off at 100 eV, G₀W₀'s gap is an unconverged 2.23 eV. Extrapolating the mesh, from 16 and 32 points, changes that by +0.01 eV. Extrapolating the basis, by runs with harder PAW files and cutoffs of up to 260 eV on a coarser mesh, and by a remainder that is fitted to higher cutoffs in small cells, changes it by +0.07 eV. An edge lies between the mesh's points, where the correction is interpolated. The numerical error is about ±0.06 eV, mostly from the basis.", "Spin–orbit coupling changes r²SCAN's gap by under 0.02 eV."]}, "run_times": {"this_property": ["G₀W₀@r²SCAN quasiparticle energies with their ground state, 6 runs (12 atoms): from 14 s (4 k-points, 698 bands, 100 eV screening cutoff) to 43 s (4 k-points, 1,437 bands, 165 eV screening cutoff) on 4 vCPUs (AMD EPYC), summing to 2.6 min.", "G₀W₀@r²SCAN quasiparticle energies with their ground state (12 atoms, 4 k-points, 2,776 bands, 260 eV screening cutoff): 46 s on 16 vCPUs (AMD EPYC).", "r²SCAN single point with band energies, 3 runs (12 atoms, 3×3×3 k-mesh, bands at 1 k-point): 5 to 6 s each on 4 vCPUs (AMD EPYC), summing to 17 s.", "r²SCAN+SOC single point with band energies (12 atoms, 3×3×3 k-mesh, with a search for the band edges over many further k-points): 11 s on 16 vCPUs (AMD EPYC).", "Together these used 27 vCPU-minutes."]}}